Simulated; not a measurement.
{"series": "Crystals in P-62m with 3 In, 3 La and 1+2 X in the primitive cell: Hall coefficients", "what_changes": "the element X, and at times its site or the structure's type", "about": "These values are gathered from the members' own records, and the series may have further members that aren't given here. A pair of members is compared in the methods that have both. The methods disagree on it if two put it in opposite orders, each by more than any stated margin, and it's otherwise too close to tell if one is within that margin. Signs are counted likewise. A percentage is null where the mean size is within the margin. Agreement between methods doesn't show that they're right.", "quantities": [{"quantity": "the mean weak-field Hall coefficient at 295 K, for equal mean free paths, in 1e-10 m³/C", "methods_and_checks": ["Plane-wave PAW DFT, on perfect crystals at zero pressure, some of which may really be disordered, or stable only at another pressure or temperature. The main method is r²SCAN. Every method takes the main one's 0 K lattice. The transport is semiclassical, and the scattering isn't calculated: all states are assumed to have equal paths. The mean is a third of the Hall tensor's trace, and is negative for electrons. Our Hall coefficients missed their lab check, which was fixed beforehand for equal paths. In 15 nonmagnetic compounds at room temperature, two of them silicides and none an aluminide, the main method's differed from the measured ones by a median 59%, with one sign wrong, and 5 of 14 elements' signs were wrong too. For equal times the compounds' differed by 57%, with no sign wrong. With the phonons' own scattering they differed by 39%, with no sign wrong, in the 14 that gave a value. Most of the measurements are of films or were read off figures, and three doubtful ones were left out. Other studies of three of our worst misses, which we looked for only afterwards, differ from those used by up to tenfold and lie nearer to ours, so these figures may overstate our errors up to twofold."], "members": [{"member": "LaNiIn (P-62m)", "note": "In HSE06 the program warned of a possible lower state, with a gap or unpaired spins, though true metals can get that warning too. None was searched for. In r²SCAN its ρλ differs 2.1-fold between directions, so a polycrystal's Hall coefficient can lie far from this mean.", "r²SCAN": 3.07, "PBEsol": 2.76, "LAK": 2.83, "HSE06": 4.11, "r²SCAN with spin–orbit coupling": 2.98}, {"member": "LaRhIn (P-62m)", "note": "In HSE06 the program warned of a possible lower state, with a gap or unpaired spins, though true metals can get that warning too. None was searched for. For a field along at least one axis, the Hall coefficient's sign depends on the scattering. In r²SCAN its bands' parts of the mean Hall coefficient for equal paths nearly cancel, so unequal scattering could change even its sign.", "r²SCAN": -0.369, "PBEsol": -0.408, "LAK": -0.278, "HSE06": -1.01, "r²SCAN with spin–orbit coupling": -0.22}, {"member": "LaPtIn (P-62m)", "note": "In HSE06 the program warned of a possible lower state, with a gap or unpaired spins, though true metals can get that warning too. None was searched for.", "r²SCAN": 2.37, "PBEsol": 2.1, "LAK": 3.0, "HSE06": 2.65, "r²SCAN with spin–orbit coupling": 3.56}, {"member": "LaAuIn (P-62m)", "note": "In r²SCAN its ρλ differs 2.7-fold between directions, so a polycrystal's Hall coefficient can lie far from this mean.", "r²SCAN": 7.21, "PBEsol": 6.77, "LAK": 7.48, "HSE06": 7.63, "r²SCAN with spin–orbit coupling": 7.47}], "agreement": {"margin": 0.05, "all methods": {"on_each_member's_sign": {"agree": 4, "disagree": 0}, "on_each_pair's_order": {"agree": 5, "disagree": 1}}, "PBEsol against r²SCAN": {"on_each_member's_sign": {"agree": 4, "disagree": 0}, "on_each_pair's_order": {"agree": 6, "disagree": 0}, "mean_difference": -0.265, "mean_absolute_difference_as_percent_of_the_mean_size": 8.1, "mean_absolute_difference_in_changes_between_members_as_percent_of_their_mean_size": 5.3}, "LAK against r²SCAN": {"on_each_member's_sign": {"agree": 4, "disagree": 0}, "on_each_pair's_order": {"agree": 5, "disagree": 1}, "mean_difference": 0.188, "mean_absolute_difference_as_percent_of_the_mean_size": 9.5, "mean_absolute_difference_in_changes_between_members_as_percent_of_their_mean_size": 11.9}, "HSE06 against r²SCAN": {"on_each_member's_sign": {"agree": 4, "disagree": 0}, "on_each_pair's_order": {"agree": 6, "disagree": 0}, "mean_difference": 0.275, "mean_absolute_difference_as_percent_of_the_mean_size": 18.3, "mean_absolute_difference_in_changes_between_members_as_percent_of_their_mean_size": 22.1}, "r²SCAN with spin–orbit coupling against r²SCAN": {"on_each_member's_sign": {"agree": 4, "disagree": 0}, "on_each_pair's_order": {"agree": 5, "disagree": 1}, "mean_difference": 0.377, "mean_absolute_difference_as_percent_of_the_mean_size": 13.0, "mean_absolute_difference_in_changes_between_members_as_percent_of_their_mean_size": 16.9}}}, {"quantity": "the mean weak-field Hall coefficient at 295 K, for equal relaxation times, in 1e-10 m³/C", "methods_and_checks": ["Plane-wave PAW DFT, on perfect crystals at zero pressure, some of which may really be disordered, or stable only at another pressure or temperature. The main method is r²SCAN. Every method takes the main one's 0 K lattice. The transport is semiclassical, and the scattering isn't calculated: all states are assumed to have equal times. The mean is a third of the Hall tensor's trace, and is negative for electrons. Our Hall coefficients missed their lab check, which was fixed beforehand for equal paths. In 15 nonmagnetic compounds at room temperature, two of them silicides and none an aluminide, the main method's differed from the measured ones by a median 59%, with one sign wrong, and 5 of 14 elements' signs were wrong too. For equal times the compounds' differed by 57%, with no sign wrong. With the phonons' own scattering they differed by 39%, with no sign wrong, in the 14 that gave a value. Most of the measurements are of films or were read off figures, and three doubtful ones were left out. Other studies of three of our worst misses, which we looked for only afterwards, differ from those used by up to tenfold and lie nearer to ours, so these figures may overstate our errors up to twofold."], "members": [{"member": "LaNiIn (P-62m)", "note": "In HSE06 the program warned of a possible lower state, with a gap or unpaired spins, though true metals can get that warning too. None was searched for. In r²SCAN its ρλ differs 2.1-fold between directions, so a polycrystal's Hall coefficient can lie far from this mean.", "r²SCAN": 4.88, "PBEsol": 4.42, "LAK": 4.52, "HSE06": 6.79, "r²SCAN with spin–orbit coupling": 4.96}, {"member": "LaRhIn (P-62m)", "note": "In HSE06 the program warned of a possible lower state, with a gap or unpaired spins, though true metals can get that warning too. None was searched for. For a field along at least one axis, the Hall coefficient's sign depends on the scattering. In r²SCAN its bands' parts of the mean Hall coefficient for equal paths nearly cancel, so unequal scattering could change even its sign.", "r²SCAN": -2.89, "PBEsol": -2.91, "LAK": -3.24, "HSE06": -4.21, "r²SCAN with spin–orbit coupling": -2.94}, {"member": "LaPtIn (P-62m)", "note": "In HSE06 the program warned of a possible lower state, with a gap or unpaired spins, though true metals can get that warning too. None was searched for.", "r²SCAN": 4.71, "PBEsol": 4.39, "LAK": 5.53, "HSE06": 5.07, "r²SCAN with spin–orbit coupling": 7.84}, {"member": "LaAuIn (P-62m)", "note": "In r²SCAN its ρλ differs 2.7-fold between directions, so a polycrystal's Hall coefficient can lie far from this mean.", "r²SCAN": 12.0, "PBEsol": 10.9, "LAK": 13.0, "HSE06": 11.9, "r²SCAN with spin–orbit coupling": 9.17}], "agreement": {"margin": 0.05, "all methods": {"on_each_member's_sign": {"agree": 4, "disagree": 0}, "on_each_pair's_order": {"agree": 5, "disagree": 1}}, "PBEsol against r²SCAN": {"on_each_member's_sign": {"agree": 4, "disagree": 0}, "on_each_pair's_order": {"agree": 5, "disagree": 0, "too_close_to_tell": 1}, "mean_difference": -0.475, "mean_absolute_difference_as_percent_of_the_mean_size": 7.8, "mean_absolute_difference_in_changes_between_members_as_percent_of_their_mean_size": 7.5}, "LAK against r²SCAN": {"on_each_member's_sign": {"agree": 4, "disagree": 0}, "on_each_pair's_order": {"agree": 5, "disagree": 1}, "mean_difference": 0.277, "mean_absolute_difference_as_percent_of_the_mean_size": 10.3, "mean_absolute_difference_in_changes_between_members_as_percent_of_their_mean_size": 11.7}, "HSE06 against r²SCAN": {"on_each_member's_sign": {"agree": 4, "disagree": 0}, "on_each_pair's_order": {"agree": 6, "disagree": 0}, "mean_difference": 0.213, "mean_absolute_difference_as_percent_of_the_mean_size": 15.1, "mean_absolute_difference_in_changes_between_members_as_percent_of_their_mean_size": 22.6}, "r²SCAN with spin–orbit coupling against r²SCAN": {"on_each_member's_sign": {"agree": 4, "disagree": 0}, "on_each_pair's_order": {"agree": 5, "disagree": 1}, "mean_difference": 0.0825, "mean_absolute_difference_as_percent_of_the_mean_size": 24.9, "mean_absolute_difference_in_changes_between_members_as_percent_of_their_mean_size": 40.2}}}, {"quantity": "the transverse magnetoresistance at 295 K, in 10 T and for a path of 10 nm, in %", "methods_and_checks": ["Plane-wave PAW DFT, on perfect crystals at zero pressure, some of which may really be disordered, or stable only at another pressure or temperature. The main method is r²SCAN. Every method takes the main one's 0 K lattice. The transport is semiclassical, and the scattering isn't calculated: all states are assumed to have equal paths. It's a mean over three axes at right angles, and has no lab check."], "members": [{"member": "LaNiIn (P-62m)", "note": "In HSE06 the program warned of a possible lower state, with a gap or unpaired spins, though true metals can get that warning too. None was searched for.", "r²SCAN": 2.5, "PBEsol": 2.7, "LAK": 2.5, "HSE06": 2.3, "r²SCAN with spin–orbit coupling": 2.3}, {"member": "LaRhIn (P-62m)", "note": "In HSE06 the program warned of a possible lower state, with a gap or unpaired spins, though true metals can get that warning too. None was searched for.", "r²SCAN": 3.1, "PBEsol": 3.0, "LAK": 3.1, "HSE06": 2.8, "r²SCAN with spin–orbit coupling": 2.9}, {"member": "LaPtIn (P-62m)", "note": "In HSE06 the program warned of a possible lower state, with a gap or unpaired spins, though true metals can get that warning too. None was searched for.", "r²SCAN": 2.6, "PBEsol": 2.7, "LAK": 2.6, "HSE06": 2.5, "r²SCAN with spin–orbit coupling": 2.0}, {"member": "LaAuIn (P-62m)", "r²SCAN": 0.63, "PBEsol": 0.71, "LAK": 0.6, "HSE06": 0.56, "r²SCAN with spin–orbit coupling": 0.71}], "agreement": {"margin": 0.01, "all methods": {"on_each_member's_sign": {"agree": 4, "disagree": 0}, "on_each_pair's_order": {"agree": 5, "disagree": 1}}, "PBEsol against r²SCAN": {"on_each_member's_sign": {"agree": 4, "disagree": 0}, "on_each_pair's_order": {"agree": 5, "disagree": 0, "too_close_to_tell": 1}, "mean_difference": 0.07, "mean_absolute_difference_as_percent_of_the_mean_size": 5.4, "mean_absolute_difference_in_changes_between_members_as_percent_of_their_mean_size": 12.3}, "LAK against r²SCAN": {"on_each_member's_sign": {"agree": 4, "disagree": 0}, "on_each_pair's_order": {"agree": 6, "disagree": 0}, "mean_difference": -0.0075, "mean_absolute_difference_as_percent_of_the_mean_size": 0.3, "mean_absolute_difference_in_changes_between_members_as_percent_of_their_mean_size": 1.2}, "HSE06 against r²SCAN": {"on_each_member's_sign": {"agree": 4, "disagree": 0}, "on_each_pair's_order": {"agree": 6, "disagree": 0}, "mean_difference": -0.168, "mean_absolute_difference_as_percent_of_the_mean_size": 7.6, "mean_absolute_difference_in_changes_between_members_as_percent_of_their_mean_size": 10.5}, "r²SCAN with spin–orbit coupling against r²SCAN": {"on_each_member's_sign": {"agree": 4, "disagree": 0}, "on_each_pair's_order": {"agree": 5, "disagree": 1}, "mean_difference": -0.23, "mean_absolute_difference_as_percent_of_the_mean_size": 12.2, "mean_absolute_difference_in_changes_between_members_as_percent_of_their_mean_size": 27.2}}}]}